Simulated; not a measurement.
{"formula": "MgGeN2", "space_group": "Cm", "property": "point defect", "of": {"defect": "interstitial Ge"}, "method": {"name": "HSE06 supercell at one k-point, with the atoms held where r²SCAN left them after a search in PBEsol, and corrected for its size", "program": "VASP 6.6.1, with our DFT code for the band gap and the permittivities, and pydefect 0.10.1 for the correction"}, "notes": ["Charges from +4 to 0 were calculated, in a supercell of 80 atoms whose images lie 10.5 Å apart. There, at one mean-value k-point, away from Γ, VASP relaxed 35 defect structures with PBEsol, and then, with r²SCAN, the best at each charge that the defect held. A relaxation stops, often at its first step in the second functional, once it is predicted to gain under 4 meV more in the first or 8 meV in the second, and that gain is counted. One that runs out of steps may have up to 50 meV left. The size correction (after Kumagai and Oba) uses a static permittivity of 7.8 to 10.1 by axis.", "VASP then ran HSE06 on six of the defect's structures and on the perfect cell, with the atoms held. Those are the states that were stable in r²SCAN or might become so, and the hybrid hasn't tested any other charge. The valence-band top is the perfect cell's highest level, moved by r²SCAN's step from its k-point to the true top, and the gap of 2.8 eV is HSE06's by our DFT code.", "Only its likeliest places were calculated, so a lower one may have been missed. Only the nearest neighbours are listed, so longer bonds may be left out.", "Each charge's spin was chosen at a k-point that splits degenerate levels, and in PBEsol unless another came close there, so a higher one may be the true one.", "The remaining notes are on the crystal's structure and ground state.", "The gap in r²SCAN is typically 20 to 30% too narrow, by our tests."], "caution": "Some of these results are doubtful; see the notes after them.", "values": {"host_band_gap_eV": 2.76, "stable_charges": [4, 2, 0], "further_charges_may_be_stable": true, "transition_levels": [{"charges": "+4/+2", "above_valence_band_eV": 0.94, "below_conduction_band_eV": 1.82}, {"charges": "+2/0", "above_valence_band_eV": 1.97, "below_conduction_band_eV": 0.79}]}, "structure": {"cell": {"a": 10.547, "b": 3.149, "c": 5.738, "beta": 98.56}, "sites": [["Mg", "2a", 0, 0, 0], ["Mg", "2a", 0.2491, 0, 0.7536], ["Ge", "2a", 0.4955, 0, 0.5144], ["Ge", "2a", 0.7463, 0, 0.2661], ["N", "2a", 0.2004, 0, 0.0944], ["N", "2a", 0.4428, 0, 0.7956], ["N", "2a", 0.6728, 0, 0.5405], ["N", "2a", 0.9296, 0, 0.3325]], "relaxed_in": "r²SCAN", "starting_structure": "a calculated one from the Alexandria database"}, "ground_state": {"method": "r²SCAN", "program": "our DFT code", "energy_above_hull_meV_per_atom": 99, "magnetic_order": "none"}, "notes_on_the_results": {"notes": ["As the Fermi level rises through the gap, the defect's charge goes from +4 to +2, then 0. (+4/+2) lies 0.94 eV above the valence-band top and 1.82 eV below the conduction-band bottom. It takes more than one electron at once (negative U), and there the charge +3 lies 0.42 eV higher. (+2/0) lies 1.97 eV above the valence-band top and 0.79 eV below the conduction-band bottom. It takes more than one electron at once, but there the charge +1 lies 0.02 eV higher, so near that a negative U isn't shown. No negative state was found to be stable in the gap.", "At a charge of +2, it has 2 N at 1.87 to 1.97 Å, and one Mg atom has moved 1.8 Å away from it. At a charge of 0, it has 2 N at 1.87 to 2.14 Å and 1 Ge at 2.19 Å, and one N atom has moved 1.1 Å away from it. At a charge of +4, it has 4 N at 1.83 to 2.02 Å, and one Mg atom has moved 2.4 Å away from it.", "At a charge of 0, HSE06 leaves a force of 0.7 eV/Å, net of any in the perfect cell, on an atom, so that state might gain up to some tenths of an eV by relaxing.", "Where this defect's charge is +3 or +2, an atom has left its site, or a carrier lies some way off, so the defect has no clear centre. The size correction's point charge is then put at whichever of several places, among the defect's parts, makes the correction largest. One point charge describes so extended a defect only roughly, so those energies and their levels are less sure.", "No run was made at a negative charge, since the search stops where PBEsol shows no level of the defect's own for more electrons, so such a state isn't ruled out. At charges of +4, +2 and 0, eleven of the structures began with this Ge exchanged with a nearby Mg. Low-lying results were relaxed at neighbouring charges too. The promising ones were relaxed with r²SCAN too, and were to count only where they lay over 0.05 eV below the best other structure. In VASP's runs with r²SCAN, those led to a lower structure than the rest of the search did, by 1.78 eV at +4, 1.21 eV at +3, 0.82 eV at +2 and 0.29 eV at +1. At +1 the hybrid was run both on the best of those structures and on the best other one, and took the lower by its own energies. At +4, +3, +2 and +1 this Ge has taken the place of one Mg, and lies 0.13 to 1.04 Å from that site. So the defect is there really Ge on Mg's site, with an interstitial Mg 2.46 to 2.74 Å away. At +4 that Mg has 4 N at 1.94 to 2.02 Å. No barrier between the forms was calculated, so a higher one may persist, with other levels. Not every stable charge has that form, and a level between two forms holds only in equilibrium, since the atoms have to change places. Once this Ge has the site of one Mg, and that atom lies about 3.4 Å away or more, the two are taken as separate defects, and aren't counted here. Those may together cost less.", "HSE06 often makes so wide a gap too narrow, by a few tenths of an eV or, in the widest, by over 2 eV, so levels may lie further from one edge or both than is given, and one just inside the true gap may be missed.", "The remaining notes are on the crystal's structure and ground state.", "The crystal lies 99 meV per atom above another structure of this formula, one from the Materials Project in space group Pna2_1."], "on_the_method": {"known_error": "This sort of defect wasn't checked systematically, but donors' levels deeper than 0.1 eV were 0.3 eV from measured ones on average, and anion vacancies' 0.5 eV."}}, "run_times": {"this_property": ["Our DFT code, r²SCAN single point (8 atoms, 96 k-points): 9 s on 4 vCPUs (Intel Xeon).", "Our DFT code, HSE06 single point with band energies (8 atoms, 96 k-points, bands at 2 k-points): 14 min on 16 vCPUs (Intel Xeon).", "Our DFT code, r²SCAN single point with band energies (8 atoms, 225 k-points, bands at 4 k-points): 12 s on 4 vCPUs (Intel Xeon).", "Our DFT code, r²SCAN DFPT Γ-point phonons, permittivity and Born charges with their ground state (8 atoms, 160 k-points, further k-points of its own for the field's response): 42 s on 16 vCPUs (Intel Xeon).", "pydefect, finite-size charge corrections, 37 runs: 2 to 6 s each on 4 vCPUs, summing to 97 s.", "Its runs, timed or not, include those on the perfect crystal, and the semilocal search for the defect's structures."]}}